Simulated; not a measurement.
{"formula": "PbAl2S4", "space_group": "Cccm", "property": "effective masses", "method": {"name": "r²SCAN without spin–orbit coupling or phonons, as the bare bands' conductivity masses, averaged over each edge's carriers at 300 K", "program": "The DFT code and BoltzTraP2 26.3.1", "known_error": "Without spin–orbit coupling, masses in compounds of Tl, Pb, Bi, Po or At can be far off, and in our tests on two lead chalcogenides were about four times the measured ones or more."}, "notes": ["A carrier's mass is the harmonic mean over directions.", "The distance to the next band is the least at one k-point, among the states within 0.1 eV of the edge.", "Spin–orbit coupling on its heavy atoms can change the masses markedly.", "Coordinates of k are in the reciprocal axes of the conventional cell.", "The remaining notes are on the crystal's structure and ground state.", "A real form can lie above another if it is made at high pressure or temperature. DFT can also misrank two forms, as r²SCAN puts rutile above anatase, and hcp Co above bcc.", "The gap in r²SCAN is typically 20 to 30% too narrow, by our tests.", "With spin–orbit coupling a gap in r²SCAN is usually too narrow, so it needn't be nearer the real one than the gap without."], "values": {"electron_mass_mₑ": 0.72, "electron_masses_by_direction_mₑ": {"along c": 0.49, "along b": 0.51, "along a": 5.4}, "electron_density_of_states_mass_mₑ": 1.3, "effective_density_of_conduction_states_at_300_K_per_cm3": 3.7e+19, "conduction_bottom_at": "zone-boundary point k = (0, 1, 0)", "distance_to_the_next_conduction_band_eV": 0.25, "hole_mass_mₑ": 1.1, "hole_masses_by_direction_mₑ": {"along c": 0.61, "along b": 1.7, "along a": 2.4}, "hole_density_of_states_mass_mₑ": 2.0, "effective_density_of_valence_states_at_300_K_per_cm3": 7.2e+19, "valence_top_at": "zone-boundary point k = (0, 1, 0)", "distance_to_the_next_valence_band_eV": 0.08}, "structure": {"cell": {"a": 5.94, "b": 10.487, "c": 10.517}, "sites": [["Pb", "4a", 0, 0, 0.25], ["Al", "8l", 0.0011, 0.2611, 0], ["S", "8k", 0.25, 0.25, 0.1626], ["S", "8l", 0.2329, 0.912, 0]], "relaxed_in": "r²SCAN", "starting_structure": "a calculated one from the Materials Project"}, "ground_state": {"method": "r²SCAN", "program": "dft", "energy_above_hull_meV_per_atom": 12, "magnetic_order": "none"}, "notes_on_the_results": {"notes": ["The remaining notes are on the crystal's structure and ground state.", "The crystal lies 12 meV per atom above another structure of this formula, one built by analogy with a form of SrAl₂S₄, in space group Fddd."]}, "run_times": {"this_property": ["r²SCAN single point with band energies, 2 runs (14 atoms, 32 k-points): 11 s (bands at 1 k-point) and 15 s (bands at 40 k-points) on 4 vCPUs (AMD EPYC).", "r²SCAN single point with band energies, 5 runs (14 atoms, 32 k-points): from 7 s (bands at 47 k-points) to 15 s (bands at 237 k-points) on 16 vCPUs (AMD EPYC), summing to 61 s.", "BoltzTraP2, band interpolation and Boltzmann transport (14 atoms, 6 bands, 543 irreducible k-points): 21 s on 4 vCPUs (AMD EPYC).", "Together these used 19 vCPU-minutes."]}}